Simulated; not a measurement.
{"formula": "PbRu(PO4)2", "space_group": "C2/m", "property": "magnetic ground state among collinear orders", "method": {"name": "r²SCAN", "program": "dft", "known_error": "On insulators without a U in our tests, it told rightly whether a magnet has a net moment or is an antiferromagnet in 124 of 135, missed measured ordered moments by 0.4 μB on average, and gave an order to 9 of 22 that really have none. Its competing phases and elements may have used any of our builds. Put on one zero, their energies agreed within 0.13 meV per atom in nine of ten, but about one magnetic run in fifty ended in another state."}, "notes": ["The moments are spins alone, and a site's is that within a sphere whose radius is about 0.4 of its atom's shortest bond. That holds only a third to three quarters of a 4d or 5d ion's spin.", "A label such as O1 counts that element's sites, in the structure's order.", "The values with spin–orbit coupling rest on a further run, with no atom moved and the spins started along c. All the others leave it out.", "The magnetic orders were compared without spin–orbit coupling, which is strong on Ru, and can change which is lowest."], "caution": "Some of these results are doubtful; see the notes after them.", "structure": {"cell": {"a": 8.007, "b": 5.231, "c": 7.479, "beta": 93.98}, "sites": [["Pb", "2a", 0, 0, 0], ["Ru", "2c", 0, 0, 0.5], ["P", "4i", 0.3682, 0, 0.7107], ["O", "4i", 0.2408, 0, 0.5472], ["O", "4i", 0.3025, 0, 0.8947], ["O", "8j", 0.02, 0.2573, 0.3046]], "relaxed_in": "r²SCAN", "starting_structure": "a calculated one from the Open Quantum Materials Database"}, "values": {"magnetic_order": "antiferromagnetic", "kind_of_order_is_decided_in_this_method": true, "net_moment_μB_per_formula_unit": 0.0, "site_moments_μB": {"Ru": [1.09, -1.09], "O1": [0.08, -0.08], "O3": [0.03, -0.03]}, "with_spin_orbit": {"sizes_of_spin_moments_μB": {"Ru": 1.09}}, "without_it_on_the_same_k_points": {"sizes_of_spin_moments_μB": {"Ru": 1.09}}, "list_of_orders": [{"order": "the ground state's order (spins opposed in half of the Ru–Ru pairs at 4.78 Å and none at 7.49 Å)", "energy_meV_per_magnetic_atom": -12.1}, {"order": "spins opposed in half of the Ru–Ru pairs at 4.78 Å and all at 7.49 Å", "energy_meV_per_magnetic_atom": -11.8}, {"order": "spins opposed in all of the Ru–Ru pairs at 4.78 Å and none at 7.49 Å", "energy_meV_per_magnetic_atom": -11.1}, {"order": "spins opposed in all of the Ru–Ru pairs at 4.78 Å and all at 7.49 Å", "energy_meV_per_magnetic_atom": -10.3}, {"order": "parallel spins", "energy_meV_per_magnetic_atom": 0}]}, "ground_state": {"method": "r²SCAN", "program": "dft", "energy_above_hull_meV_per_atom": 4}, "notes_on_the_results": {"notes": ["By their coarse meshes of k-points, the list's energies can be several meV off.", "Spins are opposed in half of the Ru–Ru pairs at 4.78 Å and in all at 5.23 Å. The spins form alternating (110) layers, 4.4 Å apart.", "This is the lowest state found from seven collinear starts. The list's distances and energies, per Ru, are from rougher runs with fewer k-points, on the structure relaxed from parallel spins. With the two compared states relaxed and with the full k-points, this state lies 12.5 meV per Ru below parallel spins. The list leaves out further states, from +0.4 up.", "Without a U, the gap in r²SCAN of a compound with moments on an open d shell can be several times too narrow."]}}